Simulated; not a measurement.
{"series": "Core levels after a step on α-cristobalite SiO₂(101) with 4.9 single silanols per nm²: a precursor of Si binds at O–H and loses Me as CH₄", "what_changes": "the rest of the precursor", "about": "These values are gathered from the members' own records, and the series may have further members that aren't given here. A pair of members is compared in the methods that have both. The methods disagree on it if two put it in opposite orders, each by more than any stated margin, and it's otherwise too close to tell if one is within that margin. Signs are counted likewise. A percentage is null where the mean size is within the margin. Agreement between methods doesn't show that they're right.", "quantities": [{"quantity": "Si 2p3/2 binding energy from the clean face's vacuum level, in eV", "methods_and_checks": ["Plane-wave PAW DFT in VASP 6.6.1, as the difference of total energies with and without a core hole, corrected on a surface for the hole's periodic images. Each functional takes the same structure, which r²SCAN+rVV10 in our DFT code relaxed, mostly from a learned potential's proposal. Each element's binding energies are tied to one measured line, so the functionals' agreement on their size shows little, and it's their changes between members that test them. The runs have a frozen core, and on our test molecules r²SCAN's 2p shifts of Al, Si, P and S were on average 6 to 7% larger than all-electron PySCF's, by up to 0.6 eV, and some metals' were off by as large a share or more. A small shift whose initial- and final-state parts nearly cancel can be off by a larger one. A member with unlike atoms of an element gives the sort that its note names. Unless the quantity names an element, that atom can be of another element from one member to the next, as the one that binds comes first. Outside metals each face has its own zero, its vacuum level, so a change of binding energy between faces includes that of their potentials, and spectra wouldn't show it as it stands. Members can differ in their site and coverage, and their own records have the known errors."], "members": [{"member": "SiMe₂(NMe₂)₂", "note": "2p3/2 of Si in C5H15N2Si, bonded to 2 N and C, and to O of the surface; its sort is unchecked against measurements", "r²SCAN": 107.01, "HSE06": 107.06, "PBEsol": 106.89}, {"member": "SiMe₃(NC₄H₈)", "note": "2p3/2 of Si in C6H14NSi, bonded to N and 2 C, and to O of the surface; its sort is unchecked against measurements", "r²SCAN": 106.98, "HSE06": 107.02, "PBEsol": 106.9}, {"member": "SiMe₃(NEt₂)", "note": "2p3/2 of Si in C6H16NSi, bonded to N and 2 C, and to O of the surface; its sort is unchecked against measurements", "r²SCAN": 106.92, "HSE06": 106.96, "PBEsol": 106.84}, {"member": "SiMe₃(OEt)", "note": "2p3/2 of Si in C4H11OSi, bonded to O and 2 C, and to O of the surface; its sort is unchecked against measurements", "r²SCAN": 107.6, "HSE06": 107.64, "PBEsol": 107.51}, {"member": "SiMe₃Cl", "note": "2p3/2 of Si in C2H6ClSi, bonded to 2 C and Cl, and to O of the surface; its own record has a doubt; its sort is unchecked against measurements", "r²SCAN": 107.83, "HSE06": 107.87, "PBEsol": 107.71}], "agreement": {"margin": 0.1, "all methods": {"on_each_member's_sign": {"agree": 5, "disagree": 0}, "on_each_pair's_order": {"agree": 7, "disagree": 0, "too_close_to_tell": 3}}, "HSE06 against r²SCAN": {"on_each_member's_sign": {"agree": 5, "disagree": 0}, "on_each_pair's_order": {"agree": 7, "disagree": 0, "too_close_to_tell": 3}, "mean_difference": 0.042, "mean_absolute_difference_as_percent_of_the_mean_size": 0.0, "mean_absolute_difference_in_changes_between_members_as_percent_of_their_mean_size": 0.8}, "PBEsol against r²SCAN": {"on_each_member's_sign": {"agree": 5, "disagree": 0}, "on_each_pair's_order": {"agree": 7, "disagree": 0, "too_close_to_tell": 3}, "mean_difference": -0.098, "mean_absolute_difference_as_percent_of_the_mean_size": 0.1, "mean_absolute_difference_in_changes_between_members_as_percent_of_their_mean_size": 4.9}}}, {"quantity": "N 1s binding energy from the clean face's vacuum level, in eV", "methods_and_checks": ["Plane-wave PAW DFT in VASP 6.6.1, as the difference of total energies with and without a core hole, corrected on a surface for the hole's periodic images. Each functional takes the same structure, which r²SCAN+rVV10 in our DFT code relaxed, mostly from a learned potential's proposal. Each element's binding energies are tied to one measured line, so the functionals' agreement on their size shows little, and it's their changes between members that test them. The runs have a frozen core, and on our test molecules r²SCAN's 2p shifts of Al, Si, P and S were on average 6 to 7% larger than all-electron PySCF's, by up to 0.6 eV, and some metals' were off by as large a share or more. A small shift whose initial- and final-state parts nearly cancel can be off by a larger one. A member with unlike atoms of an element gives the sort that its note names. Unless the quantity names an element, that atom can be of another element from one member to the next, as the one that binds comes first. Outside metals each face has its own zero, its vacuum level, so a change of binding energy between faces includes that of their potentials, and spectra wouldn't show it as it stands. Members can differ in their site and coverage, and their own records have the known errors."], "members": [{"member": "SiMe₂(NMe₂)₂", "note": "1s of N in C5H15N2Si, bonded to 2 C and Si; the mean of 1 at 403.99 and 1 at 404.44 in r²SCAN; its sort is unchecked against measurements", "r²SCAN": 404.21, "HSE06": 404.25, "PBEsol": 404.35}, {"member": "SiMe₃(NC₄H₈)", "note": "1s of N in C6H14NSi, bonded to 2 C and Si; its sort is unchecked against measurements", "r²SCAN": 404.27, "HSE06": 404.33, "PBEsol": 404.43}, {"member": "SiMe₃(NEt₂)", "note": "1s of N in C6H16NSi, bonded to 2 C and Si; its sort is unchecked against measurements", "r²SCAN": 404.2, "HSE06": 404.27, "PBEsol": 404.35}], "agreement": {"margin": 0.1, "all methods": {"on_each_member's_sign": {"agree": 3, "disagree": 0}, "on_each_pair's_order": {"agree": 0, "disagree": 0, "too_close_to_tell": 3}}, "HSE06 against r²SCAN": {"on_each_member's_sign": {"agree": 3, "disagree": 0}, "on_each_pair's_order": {"agree": 0, "disagree": 0, "too_close_to_tell": 3}, "mean_difference": 0.0567, "mean_absolute_difference_as_percent_of_the_mean_size": 0.0, "mean_absolute_difference_in_changes_between_members_as_percent_of_their_mean_size": null}, "PBEsol against r²SCAN": {"on_each_member's_sign": {"agree": 3, "disagree": 0}, "on_each_pair's_order": {"agree": 0, "disagree": 0, "too_close_to_tell": 3}, "mean_difference": 0.15, "mean_absolute_difference_as_percent_of_the_mean_size": 0.0, "mean_absolute_difference_in_changes_between_members_as_percent_of_their_mean_size": null}}}, {"quantity": "C 1s binding energy from the clean face's vacuum level, in eV", "methods_and_checks": ["Plane-wave PAW DFT in VASP 6.6.1, as the difference of total energies with and without a core hole, corrected on a surface for the hole's periodic images. Each functional takes the same structure, which r²SCAN+rVV10 in our DFT code relaxed, mostly from a learned potential's proposal. Each element's binding energies are tied to one measured line, so the functionals' agreement on their size shows little, and it's their changes between members that test them. The runs have a frozen core, and on our test molecules r²SCAN's 2p shifts of Al, Si, P and S were on average 6 to 7% larger than all-electron PySCF's, by up to 0.6 eV, and some metals' were off by as large a share or more. A small shift whose initial- and final-state parts nearly cancel can be off by a larger one. A member with unlike atoms of an element gives the sort that its note names. Unless the quantity names an element, that atom can be of another element from one member to the next, as the one that binds comes first. Outside metals each face has its own zero, its vacuum level, so a change of binding energy between faces includes that of their potentials, and spectra wouldn't show it as it stands. Members can differ in their site and coverage, and their own records have the known errors."], "members": [{"member": "SiMe₂(NMe₂)₂", "note": "1s of C in C5H15N2Si, bonded to 3 H and N; its sort is unchecked against measurements", "r²SCAN": 291.1, "HSE06": 291.12, "PBEsol": 291.05}, {"member": "SiMe₃(NC₄H₈)", "note": "1s of C in C6H14NSi, bonded to 2 H, N and C; its sort is unchecked against measurements", "r²SCAN": 291.09, "HSE06": 291.14, "PBEsol": 291.09}, {"member": "SiMe₃(NEt₂)", "note": "1s of C in C6H16NSi, bonded to 2 H, N and C; its sort is unchecked against measurements", "r²SCAN": 291.16, "HSE06": 291.2, "PBEsol": 291.15}, {"member": "SiMe₃(OEt)", "note": "1s of C in C4H11OSi, bonded to 2 H, O and C; its sort is unchecked against measurements", "r²SCAN": 292.67, "HSE06": 292.71, "PBEsol": 292.62}, {"member": "SiMe₃Cl", "note": "1s of C in C2H6ClSi, bonded to 3 H and Si; its own record has a doubt; its sort is unchecked against measurements", "r²SCAN": 290.02, "HSE06": 290.06, "PBEsol": 290.04}], "agreement": {"margin": 0.1, "all methods": {"on_each_member's_sign": {"agree": 5, "disagree": 0}, "on_each_pair's_order": {"agree": 7, "disagree": 0, "too_close_to_tell": 3}}, "HSE06 against r²SCAN": {"on_each_member's_sign": {"agree": 5, "disagree": 0}, "on_each_pair's_order": {"agree": 7, "disagree": 0, "too_close_to_tell": 3}, "mean_difference": 0.038, "mean_absolute_difference_as_percent_of_the_mean_size": 0.0, "mean_absolute_difference_in_changes_between_members_as_percent_of_their_mean_size": 1.1}, "PBEsol against r²SCAN": {"on_each_member's_sign": {"agree": 5, "disagree": 0}, "on_each_pair's_order": {"agree": 7, "disagree": 0, "too_close_to_tell": 3}, "mean_difference": -0.018, "mean_absolute_difference_as_percent_of_the_mean_size": 0.0, "mean_absolute_difference_in_changes_between_members_as_percent_of_their_mean_size": 3.5}}}, {"quantity": "shift from the substrate's own line, of a surface atom that the species has changed, in eV", "methods_and_checks": ["Plane-wave PAW DFT in VASP 6.6.1, as the difference of total energies with and without a core hole, corrected on a surface for the hole's periodic images. Each functional takes the same structure, which r²SCAN+rVV10 in our DFT code relaxed, mostly from a learned potential's proposal. Each element's binding energies are tied to one measured line, so the functionals' agreement on their size shows little, and it's their changes between members that test them. The runs have a frozen core, and on our test molecules r²SCAN's 2p shifts of Al, Si, P and S were on average 6 to 7% larger than all-electron PySCF's, by up to 0.6 eV, and some metals' were off by as large a share or more. A small shift whose initial- and final-state parts nearly cancel can be off by a larger one. A member with unlike atoms of an element gives the sort that its note names. Unless the quantity names an element, that atom can be of another element from one member to the next, as the one that binds comes first. Outside metals each face has its own zero, its vacuum level, so a change of binding energy between faces includes that of their potentials, and spectra wouldn't show it as it stands. Members can differ in their site and coverage, and their own records have the known errors."], "members": [{"member": "SiMe₂(NMe₂)₂", "note": "1s of surface O bonded to Si, and to Si of the species; its sort is unchecked against measurements", "r²SCAN": -0.36, "HSE06": -0.38, "PBEsol": -0.32}, {"member": "SiMe₃(NC₄H₈)", "note": "1s of surface O bonded to Si, and to Si of the species; its sort is unchecked against measurements", "r²SCAN": -0.32, "HSE06": -0.34, "PBEsol": -0.29}, {"member": "SiMe₃(NEt₂)", "note": "1s of surface O bonded to Si, and to Si of the species; its sort is unchecked against measurements", "r²SCAN": -0.38, "HSE06": -0.41, "PBEsol": -0.35}, {"member": "SiMe₃(OEt)", "note": "1s of surface O bonded to Si, and to Si of the species; its sort is unchecked against measurements", "r²SCAN": -0.02, "HSE06": -0.05, "PBEsol": 0.02}, {"member": "SiMe₃Cl", "note": "1s of surface O bonded to Si, and to Si of the species; its own record has a doubt; its sort is unchecked against measurements", "r²SCAN": -0.01, "HSE06": -0.03, "PBEsol": 0.0}], "agreement": {"margin": 0.1, "all methods": {"on_each_member's_sign": {"agree": 3, "disagree": 0, "too_close_to_tell": 2}, "on_each_pair's_order": {"agree": 6, "disagree": 0, "too_close_to_tell": 4}}, "HSE06 against r²SCAN": {"on_each_member's_sign": {"agree": 3, "disagree": 0, "too_close_to_tell": 2}, "on_each_pair's_order": {"agree": 6, "disagree": 0, "too_close_to_tell": 4}, "mean_difference": -0.024, "mean_absolute_difference_as_percent_of_the_mean_size": 11.0, "mean_absolute_difference_in_changes_between_members_as_percent_of_their_mean_size": 2.8}, "PBEsol against r²SCAN": {"on_each_member's_sign": {"agree": 3, "disagree": 0, "too_close_to_tell": 2}, "on_each_pair's_order": {"agree": 6, "disagree": 0, "too_close_to_tell": 4}, "mean_difference": 0.03, "mean_absolute_difference_as_percent_of_the_mean_size": 13.8, "mean_absolute_difference_in_changes_between_members_as_percent_of_their_mean_size": 6.5}}}]}